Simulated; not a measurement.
{"formula": "NaLiPaTe3", "space_group": "Cmcm", "property": "effective masses", "method": {"name": "r²SCAN+rVV10 without spin–orbit coupling or phonons, as the bare bands' conductivity masses, averaged over each edge's carriers at 300 K", "program": "The DFT code and BoltzTraP2 26.3.1"}, "notes": ["A carrier's mass is the harmonic mean over directions.", "The distance to the next band is the least at one k-point, among the states within 0.1 eV of the edge.", "The masses are averaged over magnetic domains.", "The moments are held in their order, which a real crystal may have lost at 300 K. Another order, even of nearly the same energy, can halve or double a heavy mass.", "Values are capped at 50 mₑ. A heavier mass is only rough, and the interpolation's noise can make it far too light.", "In reality an actinide's 5f bands are much changed by spin–orbit coupling and by correlation, which are left out, so the figures for any edge that is made of them are only a rough guide.", "The remaining notes are on the crystal's structure and ground state.", "Few compounds of Pa have been made, so a missing competing phase is likelier than usual.", "A partly filled 5f shell has several states in r²SCAN, and a calculation can end in one that is up to 0.1 eV per atom above the lowest, with another gap and another ranking of the magnetic orders.", "With moments on an open 5f shell, the gap in r²SCAN+rVV10 was typically one to two thirds of HSE06's in our tests, both without spin–orbit coupling, which may narrow them.", "With spin–orbit coupling a gap in r²SCAN+rVV10 is usually too narrow, so it needn't be nearer the real one than the gap without.", "r²SCAN+rVV10 can choose the wrong magnetic order, or give one to a crystal that really has none."], "caution": "Some of these results are doubtful; see the notes after them.", "structure": {"cell": {"a": 4.453, "b": 14.278, "c": 11.619}, "sites": [["Na", "4c", 0, 0.2462, 0.25], ["Li", "4c", 0, 0.5225, 0.25], ["Pa", "4a", 0, 0, 0], ["Te", "4c", 0, 0.9146, 0.25], ["Te", "8f", 0, 0.3609, 0.5659]], "relaxed_in": "r²SCAN+rVV10", "starting_structure": "a calculated one from the Open Quantum Materials Database"}, "values": {"electron_mass_mₑ": 5.7, "electron_masses_by_direction_mₑ": {"along a": 2.6, "along b": 10, "along c": 23}, "electron_density_of_states_mass_mₑ": 9.0, "effective_density_of_conduction_states_at_300_K_per_cm3": 6.8e+20, "distance_to_the_next_conduction_band_of_its_spin_eV": 0.0, "hole_mass_mₑ": "over 50", "hole_masses_by_direction_mₑ": {"along b": "over 50", "along a": "over 50", "along c": "over 50"}, "hole_density_of_states_mass_mₑ": 27, "effective_density_of_valence_states_at_300_K_per_cm3": 3.6e+21, "distance_to_the_next_valence_band_of_its_spin_eV": 0.0}, "ground_state": {"method": "r²SCAN+rVV10", "program": "dft", "energy_above_hull_meV_per_atom": 42, "magnetic_order": "antiferromagnetic"}, "notes_on_the_results": {"notes": ["Holes: 250 mₑ along b, 370 along a and 420 along c, with a harmonic mean of 330. Their density-of-states mass, with all bands and valleys, is 27.4 mₑ. At the edge's own wavevector, the next band of its spin lies 0.01 eV lower. Among the states within 0.1 eV of the edge, that vertical distance falls to zero.", "The gap of these bands, 0.82 eV, is well under HSE06's, 2.10, so their edges may be other states than the real ones, or have other shapes.", "The magnetic cell is twice as large as the crystal's primitive cell. That folds the bands, so the next band can be the same one, brought from another wavevector.", "The remaining notes are on the crystal's structure and ground state.", "The ground state's moments on protactinium are the spins alone, without the orbital moments that spin–orbit coupling brings. The real moments on protactinium, and their order, may be quite different, or they may vanish.", "The ground state's band edges weren't searched for again with spin–orbit coupling, so its gap with that may be too wide."], "on_the_method": {"known_error": "We have no test on magnets or on bands as narrow as its electrons' and holes', whose masses depend strongly on the functional, and whose real carriers often hop as small polarons."}}, "run_times": {"this_property": ["r²SCAN+rVV10 single point with band energies, 6 runs (24 atoms, 60 k-points, spin-polarised): from 68 s (bands at 1 k-point) to 6.6 min (bands at 320 k-points) on 16 vCPUs (Intel Xeon), summing to 21 min.", "BoltzTraP2, band interpolation and Boltzmann transport (24 atoms, 20 bands, 348 irreducible k-points): 6 s on 4 vCPUs (AMD EPYC).", "Together these used 5.6 vCPU-hours."]}}